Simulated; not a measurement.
{"formula": "Sc3ZrSi8", "space_group": "Pmm2", "property": "orbital make-up of the electronic states", "method": {"name": "r²SCAN, with Löwdin's projections of the states", "program": "our DFT code", "known_error": "In our tests on 61 crystals, our DFT code and VASP agreed within 0.05 eV on a centre and 1 point on a share nine times in ten, but another choice of orbitals often changes a share by 10 to 60% of itself, and typically moves a centre by 0.1 eV, or by 0.3 for an early metal's d and 0.7 for a metal's p."}, "notes": ["Our DFT code projects the states on free atoms' orbitals, made orthogonal by Löwdin's method, and our own script averages over energy, so counts and shares are approximate.", "A shell's centre is the mean energy of the middle 80% of its filled states, over all its element's atoms, and its marks are the means around their 10% and 90% points. Its count includes its share of the bonds, so a formally empty shell has one too.", "Energies are from the Fermi level, and states are counted down to −17 eV. A shell may have gaps between its marks, so its centre is a mean and needn't be a level. Weight in a distant band can pull a mark far out, and the centre too.", "Densities of states are of both spins, and are converged to about 5%, except beside narrow peaks and in dips. Those at the Fermi level are averaged over about 0.1 eV, so beside a steep edge they take in its tail.", "The rest of the states lies in shells that aren't named, such as most elements' outer s, or in no orbital, as between the atoms. Most metals' empty p shells aren't projected on, so their neighbours' counts and shares take in part of that weight.", "The d shell of Sc is wide enough to take in part of the neighbours' states, so its weight in the filled states and at the Fermi level can be too high."], "structure": {"cell": {"a": 3.667, "b": 3.721, "c": 14.773}, "sites": [["Sc", "1a", 0, 0, 0], ["Sc", "1b", 0, 0.5, 0.5008], ["Sc", "1c", 0.5, 0, 0.2081], ["Zr", "1d", 0.5, 0.5, 0.7081], ["Si", "1a", 0, 0, 0.3541], ["Si", "1a", 0, 0, 0.653], ["Si", "1b", 0, 0.5, 0.1543], ["Si", "1b", 0, 0.5, 0.8543], ["Si", "1c", 0.5, 0, 0.5502], ["Si", "1c", 0.5, 0, 0.8535], ["Si", "1d", 0.5, 0.5, 0.0547], ["Si", "1d", 0.5, 0.5, 0.3544]], "relaxed_in": "r²SCAN", "starting_structure": "a calculated one, made by putting other elements into a structure from the Materials Project or the Crystallography Open Database and relaxing it with the learned potential PET-OMat"}, "values": {"filled_shells": {"Sc 3d": {"electrons_per_atom": 2.1, "centre_eV": -2.07, "lower_mark_eV": -6.7, "upper_mark_eV": -0.4}, "Zr 4d": {"electrons_per_atom": 3.3, "centre_eV": -2.58, "lower_mark_eV": -7.1, "upper_mark_eV": -0.6}, "Si 3p": {"electrons_per_atom": 2.8, "centre_eV": -3.35, "lower_mark_eV": -8.1, "upper_mark_eV": -0.9}}, "states_at_the_fermi_level_per_eV_per_atom": 0.3, "mean_states_per_eV_per_atom_in_ranges_from_the_fermi_level": {"−1.5 to 0 eV": 0.51, "−0.3 to 0 eV": 0.33, "0 to 0.3 eV": 0.29, "0 to 1.5 eV": 0.28}, "shares_at_the_fermi_level_percent": {"Si 3p": 41, "Sc 3d": 38, "Zr 4d": 11, "the rest": 9}, "states_at_the_fermi_level_per_eV_per_atom_of_its_element": {"Sc 3d": 0.46, "Zr 4d": 0.41, "Si 3p": 0.19}}, "ground_state": {"method": "r²SCAN", "program": "our DFT code", "energy_above_hull_meV_per_atom": 49, "magnetic_order": "none"}, "notes_on_the_results": {"notes": ["Within 1.5 eV of the Fermi level the density of states, per eV and atom and averaged over about 0.1 eV, is highest (0.66) at −1.15 eV. Within 1.5 eV of the Fermi level it is lowest (0.13) at +0.80 eV."]}, "run_times": {"this_property": ["Our DFT code, r²SCAN single point with density of states (12 atoms, 300 k-points, 1,620-point k-mesh for the density of states): 42 s on 16 vCPUs (AMD EPYC)."]}}